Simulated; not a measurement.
{"formula": "GeO2", "space_group": "P3_121", "property": "relaxed structure and ground state", "method": {"name": "r²SCAN0", "program": "dft", "in_general": "The crystal is relaxed with density functional theory in a plane-wave PAW code, using r²SCAN0, a hybrid of r²SCAN with a quarter of exact exchange, with spin. DFT starts from a learned potential's guess (PET-MAD or PET-OMat) where that lies near the starting structure, and from the starting structure too where the guess goes far. A few collinear magnetic orders are tried wherever a moment survives, and the relaxation keeps the starting symmetry unless such an order lowers it. All this is at 0 K, for perfectly ordered crystals, without zero-point energy, spin–orbit coupling, a Hubbard U or long-range dispersion forces. Here r²SCAN relaxes each crystal first and searches its magnetic orders. r²SCAN0 then relaxes it again on a coarser k-mesh, and its energy is corrected to the usual mesh by the change that r²SCAN shows between the two. In HSE06, where we tested it, that leaves an error of about 2 meV per atom in an insulator, and up to 20 in a metal. Where both functionals give a crystal no moments and a gap of over 0.15 eV, and r²SCAN shows that the coarser mesh displaces its structure, that is corrected in the same way."}, "values": {"volume_Å3_per_atom": 13.53, "density_g_per_cm3": 4.28, "formation_energy_eV_per_atom": -1.801, "band_gap_eV": 6.87, "least_direct_gap_eV": 6.95, "magnetic_order": "none"}, "structure": {"cell": {"a": 4.992, "c": 5.641}, "sites": [["Ge", "3a", 0.4523, 0, "1/3"], ["O", "6c", 0.0998, 0.7, 0.4262]], "relaxed_in": "r²SCAN0", "starting_structure": "a measured one from the Crystallography Open Database", "before_relaxation": {"space_group": "P3_121", "cell": {"a": 4.989, "c": 5.653}, "sites": [["Ge", "3a", 0.4512, 0, "1/3"], ["O", "6c", 0.0952, 0.6978, 0.4238]]}}, "measured": ["Measured at 298 K: a = 4.989 Å and c = 5.653 Å (Lignie et al., Journal of Applied Crystallography, 2012; COD 2300365). The relaxed volume is 0.1% smaller. In the measured cell, the relaxed fractional coordinates put every atom within 0.03 Å of its measured place."], "notes_on_the_results": {"notes": ["Relaxed GeO₂: space group P3_121, 9 atoms in the primitive cell, 13.53 Å³ per atom, 4.28 g/cm³", "Neighbours: Ge has 4 O at 1.73 Å [GeO₄ tetrahedron, angles 106 to 113°]. O has 2 Ge at 1.73 Å (131° apart). The shortest Ge–Ge distance is 3.15 Å.", "Formation energy: −1.801 eV per atom, from Ge (space group Fd-3m) and O₂ molecules.", "Magnetism: no moments.", "r²SCAN had relaxed the crystal to 13.59 Å³ per atom.", "Band gap (r²SCAN0): 6.87 eV, indirect, from K to Γ. The least direct gap is 6.95 eV, at Γ. On this structure r²SCAN's gap is 4.45 eV, and its least direct gap is 4.52 eV."]}, "run_times": {"this_calculation": ["r²SCAN single point, 4 runs (9 atoms): from 3 s (36 k-points) to 33 s (448 k-points) on 4 vCPUs, summing to 53 s.", "r²SCAN relaxation (9 atoms, 100 k-points, 6 steps): 11 s on 4 vCPUs (Intel Xeon Platinum 8375C).", "r²SCAN0 relaxation (9 atoms, 36 k-points, 5 steps): 23 s on 16 vCPUs (AMD EPYC).", "r²SCAN single point with band energies, 2 runs (9 atoms, 100 k-points): 5 s (bands at 17 k-points) and 7 s (bands at 75 k-points) on 4 vCPUs (AMD EPYC).", "r²SCAN0 single point with band energies (9 atoms, 4×4×4 k-mesh, bands at 3 k-points): 21 s on 16 vCPUs (Intel Xeon).", "Together these used 17 vCPU-minutes."]}}